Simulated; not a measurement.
{"formula": "TaV2Mo", "space_group": "P4/mmm", "property": "plasma frequency and Fermi velocity", "method": {"name": "r²SCAN", "program": "The DFT code and BoltzTraP2 26.3.1", "known_error": "In our tests on 28 metals, its plasma frequencies missed the measured ones by 13% in the median and were mostly too high, most of all in the magnets Fe and FeSn, at 1.7 and 2.6 times the measured."}, "notes": ["BoltzTraP2 interpolated the bands from 2616 irreducible k-points. The sums over the Fermi surface are at 300 K, without spin–orbit coupling. The plasma frequency is Drude's, unscreened. All electrons are taken to have one mean free path λ, which isn't calculated. Correlations that make electrons heavier are left out.", "These are the figures of the magnetic order that is given, and can change much with that order."], "caution": "The crystal's structure or ground state is in some doubt; see the notes after the results.", "structure": {"cell": {"a": 3.094, "c": 6.271}, "sites": [["Ta", "1a", 0, 0, 0], ["V", "2h", 0.5, 0.5, 0.2629], ["Mo", "1b", 0, 0, 0.5]], "relaxed_in": "r²SCAN", "starting_structure": "a calculated one from the Alexandria database"}, "values": {"plasma_frequency_eV": 5.94, "rms_fermi_velocity_1e5_m_per_s": 4.1, "resistivity_times_mean_free_path_1e-16_ohm_m2": 6.17, "lowest_plasma_frequency_eV": 4.88, "highest_plasma_frequency_eV": 6.4, "resistivity_times_mean_free_path_along_best_axis_1e-16_ohm_m2": 5.28, "resistivity_times_mean_free_path_along_worst_axis_1e-16_ohm_m2": 9.31}, "ground_state": {"method": "r²SCAN", "program": "dft", "energy_above_hull_meV_per_atom": 110, "magnetic_order": "antiferromagnetic", "kind_of_order_is_decided_in_this_method": false}, "notes_on_the_results": {"notes": ["The plasma frequency is 6.40 eV in the ab plane and 4.88 along c, with a root mean square of 5.94. On their own k-mesh, these sums have 1.20 states per eV and atom at the Fermi level.", "The resistivity times λ is 5.28 × 10⁻¹⁶ Ω m² in the ab plane and 9.31 along c, with a harmonic mean of 6.17.", "The remaining notes are on the crystal's structure and ground state.", "The magnetic order is undecided, since the lowest states are too close to rank with confidence. DFT often gives a metal weak moments that the real one lacks, so this one's may not be real."]}, "run_times": {"this_property": ["r²SCAN single point with band energies, 13 runs (8 atoms, 1,944 k-points, spin-polarised): from 20 s (bands at 87 k-points) to 88 s (bands at 320 k-points) on 16 vCPUs (Intel Xeon), summing to 9.9 min.", "BoltzTraP2, band interpolation and Boltzmann transport, 5 runs (8 atoms, 20 bands): from 13 s (161 irreducible k-points) to 73 s (2,616 irreducible k-points) on 4 vCPUs (AMD EPYC), summing to 2.3 min.", "Together these used 2.8 vCPU-hours."]}}